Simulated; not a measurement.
{"film": "amorphous In–Ga–Zn oxide (In:Ga:Zn = 2:1:3)", "defect": "an oxygen vacancy", "method": "Plane-wave PAW DFT in VASP 6.6.1, with the potentials In_d, Ga_d_GW, Zn, O and H, at 450 eV, in a periodic amorphous cell of about 72 metal atoms, made self-consistent at the one k-point (¼, ¼, ¼). Each run begins with a rough one in PBEsol, which in a charged cell gives a BRMIX warning, as it starts from neutral atoms. Every run is a single point at a structure that r²SCAN relaxed in our DFT code, in a cell that a learned potential had quenched. A defect's structure is a minimum from a search about one site. It needn't be the lowest there, nor its charge the stable one. The cell has one defect for about 100 O, and a uniform background cancels any charge. Its O are matched to the perfect film's by the least movement, which also names any vacant site, and a distance from the defect is from the nearest of that site and its H. r²SCAN and LAK are meta-GGAs, and HSE06 is a screened hybrid. A quadrupole coupling, as NMR sees it, is C_Q = eQV_zz/h, where V_zz is the largest principal value in size of the electric field gradient at the nucleus, with the atoms at rest and no spin. η is that tensor's asymmetry, from 0 to 1, and near 1 the sign of C_Q means little. Q is 2.85783 for ²H, −25.58 for ¹⁷O, 772 for ¹¹⁵In, 107 for ⁷¹Ga and 122 for ⁶⁷Zn, in mb (Pyykkö, Mol. Phys. 116, 1328, 2018), the last good to 8%. The cores are frozen, so their polarisation is left out. The atoms described are any H, any hydroxyl's O, the nearest metal to any H on metal and, where electrons are trapped, the nearby metal or pair of metals whose spheres gain most s electrons in r²SCAN. Beside an H, those must also match the metals that hold the electrons in our DFT code. If that leaves no O or no metal, the most changed one is added, which is that within 4 Å whose 1s level the defect moves most, up or down. In, Ga and Zn count as bonded to O within 2.65, 2.35 and 2.5 Å, and to H within 2.45, 2.2 and 2.25, and H to O within 1.3.", "film's_making": "The film is modelled by 7 cubic, periodic and stoichiometric cells of 162 atoms, with no surface and no hydrogen of their own. A learned potential cooled each from a melt, at 10 K/ps from 1,900 to 700 K, at no pressure. 3 more of this film's cells were dropped for beginning to crystallise. r²SCAN relaxed the cells to zero pressure, though a cube keeps a shear stress of about 1 GPa, and aged them: it put a vacancy (neutral, and +2) or a proton at each O, or a hydride beside each metal atom, relaxed, undid that and relaxed again, and kept any form that was over 0.04 eV lower with no O–O or metal–metal bond. A wider search can still find lower ones. A sputtered or ALD film isn't made so, and its structure may differ.", "known_errors": "Against PySCF's r²SCAN with all electrons in 11 small molecules, the gradients at In, Ga and Zn were on average 10 to 12% too small with the usual potentials, and 2 to 4% with semicore ones, which free the next s and p shells. With either they were about 4% too small at O, and 3% too large at H. In four cells of amorphous InGaZnO₄, semicore potentials raised In's by 10%, Ga's by 9% and Zn's by 4%. No value here is corrected for that. In five defects' cells with the usual potentials, a cutoff of 600 eV or four k-points moved an element's in r²SCAN by under 1% on average. No larger cell was tried, and no second code has repeated a film.", "lab_check": "Against seven measured couplings of Zn, Ga and O in crystalline oxides and hydroxides, r²SCAN's median miss was 20%, which misses our bar of 15%, LAK's 20% and HSE06's 18%. r²SCAN's were 20 to 26% too small at three Ga, 43% at the one Zn, and up to 17% too large at three O. With semicore potentials, which we tried afterwards, its median miss was 18%. We found none at In or H, or in a film.", "series": "Quadrupole couplings: oxygen vacancies in amorphous In–Ga–Zn oxide (In:Ga:Zn = 2:1:3)", "cell": {"name": "cell 1, site 143", "atoms_with_no_defect": "In24 Ga12 Zn36 O90", "side_Å": 12.56, "film's_density_g/cm³": 6.06}, "charge": "+2", "metals_about_the_vacant_site_in_the_perfect_film": "InZn2", "atoms_within_4_Å_of_the_defect_or_described_below,_by_their_numbers_in_this_cell,_xyz_in_Å": "the vacant site: 0.00 0.00 0.00; Zn 37: 1.31 -0.12 -1.78; Zn 50: 0.51 -2.14 0.55; In 17: -1.69 0.76 -1.50; O 99: 1.14 -1.95 -1.24; O 72: -1.29 -1.20 -2.01; O 160: 0.28 1.44 -2.26; O 159: 0.87 -1.34 2.29; O 122: -1.67 2.41 -0.33; O 126: -1.41 -2.50 1.00; Zn 70: 1.12 0.53 2.82; In 22: -1.54 2.14 1.71; O 114: -1.30 0.47 2.84; O 75: 0.71 2.34 2.31; O 113: -3.47 -0.25 -0.44; In 0: -2.62 -2.31 -0.81; Zn 64: 2.13 2.76 1.03; In 11: -2.17 -1.40 2.61; Zn 46: -0.02 -2.62 -2.67; O 103: 3.02 0.15 2.33; O 83: 3.33 -0.22 -2.04; O 85: 2.25 -3.13 0.94; Ga 33: 2.93 -1.71 2.08", "about_this_form": ["A wider search in r²SCAN has since found a lower form at this site and charge."], "nuclei": [{"nucleus": "¹⁷O of atom 99", "is": "the most changed O within 4 Å", "neighbours_(and_how_many_O_each_metal_has)": "Zn at 1.91 Å (4 O), Zn at 1.91 Å (4 O), Zn at 1.96 Å (4 O), Zn at 2.30 Å (5 O)", "from_the_defect_Å": 2.58, "in_the_perfect_film": "Zn at 1.90 Å (4 O), Zn at 1.92 Å (5 O), In at 2.17 Å (6 O), Zn at 2.50 Å (5 O)", "moved_from_there_Å": 1.5, "in_the_perfect_film_in_r²SCAN": {"C_Q_MHz": 3.0, "η": 0.48}, "C_Q_MHz": {"r²SCAN": 4.36, "LAK": 4.26, "HSE06": 4.41}, "η": {"r²SCAN": 0.37, "LAK": 0.39, "HSE06": 0.37}}, {"nucleus": "⁶⁷Zn of atom 50", "is": "the most changed metal within 4 Å", "neighbours": "O at 1.91, 1.94, 2.00 and 2.03 Å; nearest metal Ga at 2.90 Å", "from_the_defect_Å": 2.27, "in_the_perfect_film": "O at 1.92, 1.97, 2.10, 2.10 and 2.19 Å; nearest metal Zn at 2.98 Å", "moved_from_there_Å": 0.26, "in_the_perfect_film_in_r²SCAN": {"C_Q_MHz": -27.5, "η": 0.44}, "C_Q_MHz": {"r²SCAN": 35.3, "LAK": 36.0, "HSE06": 35.5}, "η": {"r²SCAN": 0.48, "LAK": 0.47, "HSE06": 0.52}}], "other_atoms_within_4_Å": {"columns": "the atom (and its neighbours), its distance from the defect in Å, C_Q in MHz in the perfect film in r²SCAN, the same here in r²SCAN, LAK and HSE06, and η here in r²SCAN", "rows": ["Zn 37 (4 O, was 3 O) 2.22 45.3 26.6 27.1 -27.8 0.98", "In 17 (5 O, was 6 O) 2.38 357 -322 -321 -342 0.55", "O 72 (In3Zn) 2.67 3.10 4.56 4.39 4.69 0.65", "O 160 (In2Zn2, was In3Zn2) 2.69 0.80 -2.39 -2.22 -2.49 0.56", "O 159 (InGaZn2, was In2Zn2) 2.79 2.60 -2.64 -2.56 -2.76 0.34", "O 122 (In2Zn, was In3Zn) 2.95 4.21 5.58 5.18 5.83 0.14", "O 126 (In3Zn) 3.04 3.04 2.30 2.21 2.43 0.33", "Zn 70 (5 O) 3.08 -19.2 -19.9 -20.2 -20.7 0.91", "In 22 (5 O) 3.14 -232 -274 -272 -288 0.89", "O 114 (In3Zn) 3.16 5.20 4.69 4.48 4.88 0.49", "O 75 (InZn3) 3.36 -1.58 -1.87 -1.81 -1.90 0.35", "O 113 (In3Ga) 3.51 -3.19 -2.71 -2.56 -2.83 0.36", "In 0 (6 O) 3.59 -158 198 196 209 0.88", "Zn 64 (4 O) 3.64 21.4 20.0 20.4 20.4 0.81", "In 11 (5 O, was 6 O) 3.67 -221 -165 -165 -174 0.60", "Zn 46 (4 O) 3.74 21.3 39.2 40.0 39.4 0.31", "O 103 (InGaZn) 3.81 4.73 4.46 4.04 4.75 0.77", "O 83 (In2Zn2) 3.92 3.44 -2.53 -2.31 -2.75 0.92", "O 85 (GaZn3) 3.96 -4.49 -3.74 -3.65 -3.84 0.81", "Ga 33 (5 O, was 4 O) 3.98 -19.6 14.4 14.4 14.9 0.67"]}, "run_times": ["r²SCAN ground state, with core levels and field gradients, in VASP, 2 runs (161 to 162 atoms): 709 to 778 s each on 16 vCPUs (AMD EPYC).", "LAK ground state, with core levels and field gradients, in VASP (161 atoms): 512 s on 16 vCPUs (Intel Xeon).", "HSE06 ground state, with core levels and field gradients, in VASP (161 atoms): 3,094 s on 16 vCPUs (Intel Xeon)."]}